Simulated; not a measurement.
{"formula": "MnIn2I8", "space_group": "C2/m", "property": "band gap", "method": {"name": "HSE06, without phonons or spin–orbit coupling, but for the values that name the coupling", "program": "dft", "known_error": "We have no test on such magnets, and in our tests on 44 magnetic insulators of 3d metals HSE06 missed the measured gap by 0.7 eV on average."}, "notes": ["Whether the gap is direct is judged in the zone of the magnetic cell, which is twice as large as the crystal's primitive cell and folds its bands.", "Excitations within a partly filled d shell can absorb light far below this gap.", "That is with the moments along c, and is only an estimate, since a magnet's band edges may be other states in the two methods.", "The remaining notes are on the crystal's structure and ground state.", "r²SCAN+U+rVV10 can choose the wrong magnetic order, or give one to a crystal that really has none."], "caution": "The crystal's structure or ground state is in some doubt; see the notes after the results.", "values": {"band_gap_eV": 2.55, "gap_type": "indirect, but nearly direct", "least_direct_gap_eV": 2.57, "band_gap_with_spin_orbit_eV": 2.32, "sizes_of_the_largest_moments_within_atomic_spheres_μB": {"Mn": 4.63}}, "structure": {"cell": {"a": 14.959, "b": 8.572, "c": 7.031, "beta": 91.49}, "sites": [["Mn", "2a", 0, 0, 0], ["In", "4i", 0.1722, 0, 0.6041], ["I", "4i", 0.1747, 0, 0.2148], ["I", "4i", 0.3433, 0, 0.7289], ["I", "8j", 0.0744, 0.2414, 0.759]], "relaxed_in": "r²SCAN+U+rVV10 (U = 1.7 eV on Mn)", "starting_structure": "a calculated one from the Alexandria database"}, "ground_state": {"method": "r²SCAN+U+rVV10", "program": "dft", "energy_above_hull_meV_per_atom": 32, "band_gap_eV": 1.99, "band_gap_with_spin_orbit_eV": 1.75, "magnetic_order": "antiferromagnetic", "kind_of_order_is_decided_in_this_method": false}, "notes_on_the_results": {"notes": ["The gap with spin–orbit coupling is HSE06's, less the 0.23 eV that the coupling takes from the gap in r²SCAN+U+rVV10 on this structure.", "The remaining notes are on the crystal's structure and ground state.", "The crystal's relaxation moved far from the starting structure.", "Another structure of this formula, one from Alexandria in space group C2/c, lies 8 meV per atom below the crystal.", "The magnetic order is undecided, since the lowest states are too close to rank with confidence. The spins lie 7.0 Å or more apart and hardly couple, so they would be paramagnetic at all but the lowest temperatures.", "The ground state's band edges weren't searched for again with spin–orbit coupling, so its gap with that may be too wide."]}, "run_times": {"this_property": ["HSE06 single point with band energies (22 atoms, 12 k-points, bands at 5 k-points, spin-polarised): 99 s on 32 vCPUs (Intel Xeon)."]}}